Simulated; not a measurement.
{"formula": "Ca5GaAl2", "space_group": "I4/mcm", "property": "magnetic ground state among collinear orders", "method": {"name": "r²SCAN", "program": "dft", "known_error": "On metals with no moment on V to Ni or in an f shell in our tests, it told rightly whether a magnet has a net moment or is an antiferromagnet in 4 of 7, gave moments to 7 of 18 that have no magnetic order, and made weak magnets' moments several times too large. Its competing phases and elements may have used any of our builds. Put on one zero, their energies agreed within 0.13 meV per atom in nine of ten, but about one magnetic run in fifty ended in another state."}, "notes": ["The moments are spins alone, and a site's is that within a sphere whose radius is about 0.4 of its atom's shortest bond.", "The polarisation is averaged over about 0.1 eV."], "caution": "Some of these results are doubtful; see the notes after them.", "values": {"magnetic_order": "ferromagnetic", "kind_of_order_is_decided_in_this_method": false, "net_moment_μB_per_formula_unit": 0.16, "magnetisation_T": 0.007, "site_moments_μB": {"Ga": -0.08}, "spin_polarisation_at_fermi_level_percent": 8, "list_of_orders": [{"order": "parallel spins", "energy_meV_per_magnetic_atom": 0}, {"order": "no moments", "energy_meV_per_magnetic_atom": 5.4}]}, "structure": {"cell": {"a": 8.07, "c": 14.97}, "sites": [["Ca", "4c", 0, 0, 0], ["Ca", "16l", 0.1768, 0.6768, 0.1461], ["Ga", "4a", 0, 0, 0.25], ["Al", "8h", 0.3889, 0.8889, 0]], "relaxed_in": "r²SCAN", "starting_structure": "a calculated one from the Alexandria database"}, "ground_state": {"method": "r²SCAN", "program": "dft", "energy_above_hull_meV_per_atom": 46}, "notes_on_the_results": {"notes": ["By their coarse meshes of k-points, the list's energies can be several meV off.", "The magnetic order is undecided, since no order with opposed spins was tried. The values are for parallel spins. DFT often gives a metal weak moments that the real one lacks, so this one's may not be real.", "This is the lowest state found from two collinear starts. The list's distances and energies, per Ga, are from rougher runs with fewer k-points, on the structure relaxed from parallel spins. With the full k-points, and relaxed only where that promised a gain, the best other state lies 3.4 meV per Ga higher."]}}